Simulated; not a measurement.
{"formula": "Ba5OSe4", "space_group": "I4", "property": "Pockels effect", "method": {"name": "r²SCAN perturbation theory for χ⁽²⁾, the Raman tensors and the Born charges, and r²SCAN+rVV10 finite displacements for the vibrations at Γ, in a clamped cell at 0 K and at low optical frequency", "program": "The DFT code, with our own scripts for combining those by Veithen, Gonze and Ghosez's formula", "known_error": "In our tests on ten bulk crystals with gaps over 1.5 eV in r²SCAN, a main entry was typically 16% from the measured one and 0.6 to 1.3 times it, but three or four times off against films of AlN and GaN, and other entries were rougher."}, "notes": ["r is in Voigt's notation, with x, y and z along a, b and c. Symmetry gives the entries that aren't listed, and all change sign in the inverted crystal.", "Each largest value is over all polarisations of the light and directions of the field. The field's sense, which isn't given, is the one that makes r positive, and its parts' signs follow that.", "A field E changes the refractive index n by −n³rE/2.", "The remaining notes are on the crystal's structure and ground state.", "The gap in r²SCAN+rVV10 is typically 20 to 30% too narrow, by our tests."], "values": {"largest_r_pm_per_V": 7.06, "largest_n3r_pm_per_V": 72.2, "largest_n3r_over_the_permittivity_along_the_field_pm_per_V": 2.24, "of_the_largest_r": {"light_polarised": "at θ = 45° from z, at any φ", "field": "at θ = 86° from z and at the light's φ minus 177°", "electrons_part_pm_per_V": 0.12, "ions_part_pm_per_V": 6.94, "clamped_permittivity_along_the_field": 39.7, "vibrations_that_give_most": [{"frequency_cm-1": 42, "part_pm_per_V": 6.2, "kinetic_energy": "71% on Ba, 18% on O and 11% on Se"}]}, "of_the_largest_n3r_over_the_permittivity": {"light_polarised": "at θ = 36° from z, at any φ", "field": "at θ = 30° from z and at the light's φ minus 177°", "refractive_index": 2.171, "r_pm_per_V": 4.12, "electrons_part_pm_per_V": 0.75, "ions_part_pm_per_V": 3.37, "clamped_permittivity_along_the_field": 18.9, "vibrations_that_give_most": [{"frequency_cm-1": 42, "part_pm_per_V": 2.99, "kinetic_energy": "71% on Ba, 18% on O and 11% on Se"}]}, "r_pm_per_V": {"r51": 7.03, "r33": -1.73, "r13": 0.8, "r41": -0.4}, "electrons_parts_pm_per_V": {"r51": 0.08, "r33": -1.31, "r13": 0.08, "r41": 0.0}, "ions_parts_pm_per_V": {"r51": 6.95, "r33": -0.43, "r13": 0.72, "r41": -0.4}, "refractive_indices_for_light_polarised": {"across c": 2.168, "along c": 2.173}}, "structure": {"cell": {"a": 10.071, "c": 6.557}, "sites": [["Ba", "2a", 0, 0, 0], ["Ba", "8c", 0.0894, 0.2741, 0.4414], ["O", "2a", 0, 0, 0.3828], ["Se", "8c", 0.093, 0.3008, 0.9374]], "relaxed_in": "r²SCAN+rVV10", "starting_structure": "a calculated one from the Alexandria database"}, "ground_state": {"method": "r²SCAN+rVV10", "program": "dft", "energy_above_hull_meV_per_atom": 85, "magnetic_order": "none"}, "notes_on_the_results": {"notes": ["The electrons' response keeps r²SCAN's own gap, which is about 2.4 eV on its k-mesh, though a mesh can miss the band edges. The cell is clamped, as above its acoustic resonances, so the part that a piezoelectric strain adds is left out.", "An assumed error of 0.06 eV/Å² in the force constants could change the largest r by about 1.05 pm/V.", "The product n³r is largest for about the same light and field as r.", "An assumed error of 0.06 eV/Å² in the force constants could change the r in the largest n³r over the permittivity by about 0.52 pm/V."]}, "run_times": {"this_property": ["r²SCAN DFPT Raman tensors and χ⁽²⁾ with their ground state (10 atoms, 4×4×4 k-mesh, further k-points of its own for the field's response): 6.4 min on 16 vCPUs (Intel Xeon).", "r²SCAN+rVV10 finite-difference Γ-point phonons with their ground state (10 atoms, 45 k-points): 1.8 min on 16 vCPUs (Intel Xeon).", "r²SCAN DFPT permittivity and Born charges with their ground state (10 atoms, 45 k-points, further k-points of its own for the field's response): 29 s on 16 vCPUs (AMD EPYC).", "Together these used 2.3 vCPU-hours."]}}